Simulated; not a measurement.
{"formula": "Ti2AuAl", "space_group": "P4/mmm", "property": "magnetic ground state among collinear orders", "method": {"name": "r²SCAN", "program": "dft", "known_error": "On metals with no moment on V to Ni or in an f shell in our tests, it told rightly whether a magnet has a net moment or is an antiferromagnet in 4 of 7, gave moments to 7 of 18 that have no magnetic order, and made weak magnets' moments several times too large. Its competing phases and elements may have used any of our builds. Put on one zero, their energies agreed within 0.13 meV per atom in nine of ten, but about one magnetic run in fifty ended in another state."}, "notes": ["The moments are spins alone, and a site's is that within a sphere whose radius is about 0.4 of its atom's shortest bond.", "The values with spin–orbit coupling rest on a further run, with no atom moved and the spins started along c. All the others leave it out.", "r²SCAN can give a metal moments that are too large, or that the real one lacks, and can choose the wrong order."], "caution": "Some of these results are doubtful; see the notes after them.", "values": {"magnetic_order": "antiferromagnetic", "kind_of_order_is_decided_in_this_method": true, "net_moment_μB_per_formula_unit": 0.0, "site_moments_μB": {"Ti": [0.75, -0.75], "Al": [0.04, -0.04]}, "with_spin_orbit": {"sizes_of_spin_moments_μB": {"Ti": 0.77}}, "without_it_on_the_same_k_points": {"sizes_of_spin_moments_μB": {"Ti": 0.77}}, "list_of_orders": [{"order": "the ground state's order (spins opposed in none of the Ti–Ti pairs at 2.89 Å, none at 3.94 Å and all at 3.99 Å)", "energy_meV_per_magnetic_atom": -5.0}, {"order": "spins opposed in 1/4 of the Ti–Ti pairs at 2.89 Å, none at 3.94 Å and none at 3.99 Å", "energy_meV_per_magnetic_atom": -0.2}, {"order": "parallel spins", "energy_meV_per_magnetic_atom": 0}, {"order": "spins opposed in none of the Ti–Ti pairs at 2.89 Å, all at 3.94 Å and all at 3.99 Å", "energy_meV_per_magnetic_atom": 8.9}, {"order": "spins opposed in all of the Ti–Ti pairs at 2.89 Å, all at 3.94 Å and none at 3.99 Å (0.2 μB on Ti)", "energy_meV_per_magnetic_atom": 42}]}, "structure": {"cell": {"a": 2.88, "c": 7.985}, "sites": [["Ti", "2g", 0, 0, 0.2518], ["Au", "1c", 0.5, 0.5, 0], ["Al", "1d", 0.5, 0.5, 0.5]], "relaxed_in": "r²SCAN", "starting_structure": "a calculated one from the Alexandria database"}, "ground_state": {"method": "r²SCAN", "program": "dft", "energy_above_hull_meV_per_atom": 71}, "notes_on_the_results": {"notes": ["By their coarse meshes of k-points, the list's energies can be several meV off.", "The crystal lies 71 meV per atom above another structure of this formula, one from OQMD in space group P4/mmm too but with its atoms arranged differently.", "Spins are parallel out to 3.96 Å, and opposed in all of the Ti–Ti pairs at 4.02 Å and in none at 4.07 Å. The spins form (001) layers 4.0 Å apart, two up and two down.", "This is the lowest state found from 14 collinear starts. The list's distances and energies, per Ti, are from rougher runs with fewer k-points, on the structure relaxed from parallel spins. With the two compared states relaxed and with the full k-points, this state lies 5.1 meV per Ti below parallel spins. The list leaves out further states, from +9.7 up."]}}